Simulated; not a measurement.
{"material": "BaSn5", "space_group": "P6/mmm (191)", "method": "Plane-wave PAW DFT in our DFT code, on a perfect, fully ordered crystal, which may really be disordered, or stable only at another pressure or temperature. The main method, r²SCAN, relaxed it at 0 K within its space group, and searched its primitive cell for a lower electronic or magnetic state. Its Fermi surface is in r²SCAN, PBEsol, LAK (the meta-GGA of Lebeda, Aschebrock and Kümmel), HSE06 and r²SCAN with spin–orbit coupling, all from that structure and any moments, with no further search. Spin–orbit coupling is left out unless it's named. The interpolated bands were cut into sheets at a row of energies, for a thermal mean at 295 K, and Chambers's formula was summed over the electrons' semiclassical orbits on them, without magnetic breakdown. Except in any section on phonons, the scattering isn't calculated. Every state is assumed to have either the same mean free path λ or the same relaxation time, whose size then cancels from the weak-field Hall coefficient. In r²SCAN, PBEsol, LAK, HSE06 and r²SCAN with spin–orbit coupling the sheets are the program's coarser ones, since the run with the usual ones failed. The Hall tensors for assumed scattering in r²SCAN, PBEsol, LAK, HSE06 and r²SCAN with spin–orbit coupling, at 295 K, and any bands' parts of them, come instead from further runs, in which our own code summed the weak-field limit of Chambers's formula over the sheets' triangles, with no orbits. Those sheets were cut at the usual accuracy, though in PBEsol, LAK and r²SCAN with spin–orbit coupling without the program's optional refinement.", "definitions": "The Hall tensor R is that of E = (R B) × J, and is negative for electrons. Its mean is a third of its trace. The Hall density is 1/|eR|, from that mean, and counts the carriers only for a single round pocket. ρλ is the resistivity times an equal path, and its mean is that of the mean conductivity. The Hall mobility is the size of the mean R over the mean resistivity, so in an anisotropic metal it mixes directions. It's left out where the anisotropy is extreme, or puts it above the mobility for every choice of axes. The ballistic conductance is per area of the named plane. x lies along a, y in the plane of a and b, and z at right angles to both.", "tests": "Our tests, as shares of a Hall tensor's largest component (or of 0.5e-10 m³/C, if that is more), for assumed scattering: in the main method, finer meshes and sheets moved about 4,000 metals' tensors at 0 K by a median 0.3%, about one in 100 by over 10%, and the worst by 56%. Our own sum over the triangles stands in for the orbits where the usual sheets failed, where ρλ differs over tenfold between directions, or where the tensors at 0 and 295 K lie very far apart. In PBEsol, VASP with BoltzTraP2 repeated 131 cells of up to 8 atoms within a median 2.5% for equal paths and 5% for equal times, though a tenth were over about 20% off, and the worst 73%. The finer settings moved the mean transverse magnetoresistance at 100 T nm by a median 0.3% of itself and up to 20%, where it's over 0.001%. HSE06's k-mesh is twice as coarse as the others', and neither it nor the phonons' meshes were tested.", "lab_check": "Our Hall coefficients missed their lab check, which was fixed beforehand for equal paths. In 15 nonmagnetic compounds at room temperature, two of them silicides and none an aluminide, the main method's differed from the measured ones by a median 59%, with one sign wrong, and 5 of 14 elements' signs were wrong too. For equal times the compounds' differed by 57%, with no sign wrong. With the phonons' own scattering they differed by 39%, with no sign wrong, in the 14 that gave a value. Most of the measurements are of films or were read off figures, and three doubtful ones were left out. Other studies of three of our worst misses, which we looked for only afterwards, differ from those used by up to tenfold and lie nearer to ours, so these figures may overstate our errors up to twofold.", "series": ["The Ba–Sn system: Hall coefficients"], "doubts": ["Some of these results are doubtful; see the notes after them."], "with_the_phonons'_scattering": "Its phonons weren't calculated, so its stability is unchecked too.", "Hall_coefficient_at_295_K_for_assumed_scattering_1e-10_m3_C": {"r²SCAN": {"equal_mean_free_paths": {"field along a": 1.11, "field along c": -0.133, "mean": 0.693}, "equal_relaxation_times": {"field along a": 1.98, "field along c": -0.767, "mean": 1.07}}, "PBEsol": {"equal_mean_free_paths": {"field along a": 1.13, "field along c": 0.047, "mean": 0.767}, "equal_relaxation_times": {"field along a": 1.71, "field along c": -0.747, "mean": 0.888}}, "LAK": {"equal_mean_free_paths": {"field along a": 1.12, "field along c": -0.239, "mean": 0.666}, "equal_relaxation_times": {"field along a": 1.8, "field along c": -0.949, "mean": 0.883}}, "HSE06": {"equal_mean_free_paths": {"field along a": 1.04, "field along c": -0.066, "mean": 0.672}, "equal_relaxation_times": {"field along a": 2.01, "field along c": -0.69, "mean": 1.11}}, "r²SCAN with spin–orbit coupling": {"equal_mean_free_paths": {"field along a": 3.09, "field along c": 0.094, "mean": 2.09}, "equal_relaxation_times": {"field along a": 2.81, "field along c": -0.75, "mean": 1.62}}}, "its_mean_for_equal_paths": {"sign": "All 5 methods with a value have it positive, though they share that assumption.", "range_across_methods_1e-10_m3_C": 1.42, "as_percent_of_their_mean_size": 150.0}, "from_that_mean": {"r²SCAN": {"sign": "as of holes", "Hall_density_1e22_per_cm3": 9.0, "Hall_density_per_atom": 2.74, "Hall_mobility_for_each_nm_of_path_cm2_V_s": 0.534}, "PBEsol": {"sign": "as of holes", "Hall_density_1e22_per_cm3": 8.14, "Hall_density_per_atom": 2.48, "Hall_mobility_for_each_nm_of_path_cm2_V_s": 0.588}, "LAK": {"sign": "as of holes", "Hall_density_1e22_per_cm3": 9.37, "Hall_density_per_atom": 2.85, "Hall_mobility_for_each_nm_of_path_cm2_V_s": 0.515}, "HSE06": {"sign": "as of holes", "Hall_density_1e22_per_cm3": 9.29, "Hall_density_per_atom": 2.83, "Hall_mobility_for_each_nm_of_path_cm2_V_s": 0.518}, "r²SCAN with spin–orbit coupling": {"sign": "as of holes", "Hall_density_1e22_per_cm3": 2.98, "Hall_density_per_atom": 0.908, "Hall_mobility_for_each_nm_of_path_cm2_V_s": 1.51}}, "by_band_in_r²SCAN_for_equal_paths": {"about": "The bands near the Fermi level, upwards in energy, but for those with next to no part. Two that a screw axis sticks together on a face of the zone count as one.", "bands": [{"percent_of_the_conductivity": 63.8, "part_of_the_mean_Hall_coefficient_1e-10_m3_C": 3.54}, {"percent_of_the_conductivity": 18.3, "part_of_the_mean_Hall_coefficient_1e-10_m3_C": -0.83}, {"percent_of_the_conductivity": 14.0, "part_of_the_mean_Hall_coefficient_1e-10_m3_C": 0.089}, {"percent_of_the_conductivity": 3.9, "part_of_the_mean_Hall_coefficient_1e-10_m3_C": -2.11}]}, "magnetoresistance": {"about": "The rise of the resistivity in a field, in % and to no finer than 0.001, for equal paths. It depends only on the field times the path. A mean is over fields and currents along x, y and z. These values have no lab check.", "transverse_mean": {"r²SCAN": {"100 T nm": 4.7, "1000 T nm": 91.0}, "PBEsol": {"100 T nm": 4.6, "1000 T nm": 89.0}, "LAK": {"100 T nm": 4.7, "1000 T nm": 88.0}, "HSE06": {"100 T nm": 4.8, "1000 T nm": 94.0}, "r²SCAN with spin–orbit coupling": {"100 T nm": 3.7, "1000 T nm": 82.0}}, "longitudinal_mean": {"r²SCAN": {"100 T nm": 2.1, "1000 T nm": 22.0}, "PBEsol": {"100 T nm": 2.2, "1000 T nm": 23.0}, "LAK": {"100 T nm": 2.2, "1000 T nm": 23.0}, "HSE06": {"100 T nm": 2.2, "1000 T nm": 23.0}, "r²SCAN with spin–orbit coupling": {"100 T nm": 1.7, "1000 T nm": 21.0}}, "in_r²SCAN_at_100_T_nm": {"field along x": {"current along x": 1.1, "current along y": 1.5, "current along z": 8.9}, "field along y": {"current along x": 1.6, "current along y": 1.1, "current along z": 9.0}, "field along z": {"current along x": 3.5, "current along y": 3.5, "current along z": 4.2}}}, "Fermi_surface": {"r²SCAN": {"rho_lambda_1e-16_ohm_m2": {"along a": 9.91, "along c": 34.1, "mean": 13.0}, "mean_speed_1e5_m_s": 11.3, "ballistic_conductance_1e15_S_m2": {"(0001)": 0.283, "(10-10)": 0.671, "(11-20)": 0.682, "(10-11)": 0.597}}, "PBEsol": {"rho_lambda_1e-16_ohm_m2": {"along a": 10.1, "along c": 32.0, "mean": 13.0}, "mean_speed_1e5_m_s": 10.4, "ballistic_conductance_1e15_S_m2": {"(0001)": 0.288, "(10-10)": 0.662, "(11-20)": 0.675, "(10-11)": 0.594}}, "LAK": {"rho_lambda_1e-16_ohm_m2": {"along a": 9.8, "along c": 35.9, "mean": 12.9}, "mean_speed_1e5_m_s": 11.6, "ballistic_conductance_1e15_S_m2": {"(0001)": 0.277, "(10-10)": 0.677, "(11-20)": 0.688, "(10-11)": 0.599}}, "HSE06": {"rho_lambda_1e-16_ohm_m2": {"along a": 9.9, "along c": 34.0, "mean": 13.0}, "mean_speed_1e5_m_s": 12.1, "ballistic_conductance_1e15_S_m2": {"(0001)": 0.283, "(10-10)": 0.672, "(11-20)": 0.683, "(10-11)": 0.598}}, "r²SCAN with spin–orbit coupling": {"rho_lambda_1e-16_ohm_m2": {"along a": 10.2, "along c": 47.9, "mean": 13.9}, "mean_speed_1e5_m_s": 11.0, "ballistic_conductance_1e15_S_m2": {"(0001)": 0.226, "(10-10)": 0.641, "(11-20)": 0.653, "(10-11)": 0.561}}}, "at_0_K": {"Hall_coefficient_1e-10_m3_C": {"r²SCAN": {"equal_mean_free_paths": {"field along a": 0.819, "field along c": -0.031, "mean": 0.536}, "equal_relaxation_times": {"field along a": 1.95, "field along c": -0.696, "mean": 1.06}}}, "largest_change_of_a_component_with_finer_meshes_and_sheets_in_r²SCAN": {"equal_mean_free_paths": {"1e-10_m3_C": 0.014, "percent_of_the_largest_component": 1.7}, "equal_relaxation_times": {"1e-10_m3_C": 0.005, "percent_of_the_largest_component": 0.3}}}, "copper_calculated_likewise": {"Hall_coefficient_at_295_K_1e-10_m3_C": {"with_the_phonons'_scattering": {"r²SCAN": -0.399, "PBEsol": -0.389, "RPBE": -0.477}, "equal_mean_free_paths": {"r²SCAN": -0.357, "PBEsol": -0.358, "LAK": -0.35, "HSE06": -0.375}, "equal_relaxation_times": {"r²SCAN": -0.452, "PBEsol": -0.453, "LAK": -0.444, "HSE06": -0.472}}, "transverse_magnetoresistance_at_100_T_nm_percent": {"r²SCAN": 0.027, "PBEsol": 0.027, "LAK": 0.027, "HSE06": 0.028}}, "structure_in_r²SCAN": {"conventional_cell": {"lengths_A": [5.3999, 5.3999, 7.2317], "angles_deg": [90.0, 90.0, 120.0]}, "primitive_vectors_A": [[5.3999, 0.0, 0.0], [-2.7, 4.6765, 0.0], [0.0, 0.0, 7.2317]], "fractional_sites": [["Ba", 0.0, 0.0, 0.0], ["Sn", 0.0, 0.0, 0.5], ["Sn", 0.3333, 0.6667, 0.296], ["Sn", 0.6667, 0.3333, 0.296], ["Sn", 0.6667, 0.3333, 0.704], ["Sn", 0.3333, 0.6667, 0.704]]}, "notes_on_the_results": {"doubts": ["In HSE06 the program warned of a possible lower state, with a gap or unpaired spins, though true metals can get that warning too. None was searched for.", "In r²SCAN its bands' parts of the mean Hall coefficient for equal paths nearly cancel, so unequal scattering could change even its sign.", "In r²SCAN its ρλ differs 3.4-fold between directions, so a polycrystal's Hall coefficient can lie far from this mean."]}, "run_times": ["r²SCAN relaxation of the crystal, with a search for lower electronic states, in our DFT code (6 atoms): 36 s on 32 vCPUs (AMD EPYC).", "r²SCAN Fermi sheets at 295 K, with their orbits in a magnetic field, in our DFT code, in which at least one calculation stopped for want of memory: 48 s on 16 vCPUs (Intel Xeon).", "r²SCAN Fermi sheets at 295 K, with their orbits in a magnetic field, in our DFT code (6 atoms): 159 s on 16 vCPUs (Intel Xeon).", "r²SCAN Fermi sheets at 0 K, with their orbits in a magnetic field, in our DFT code, 2 runs (6 atoms): 29 to 63 s each on 16 vCPUs (AMD EPYC 9755, Intel Xeon).", "PBEsol Fermi sheets at 295 K, with their orbits in a magnetic field, in our DFT code, in which at least one calculation stopped for want of memory: 70 s on 16 vCPUs (Intel Xeon).", "PBEsol Fermi sheets at 295 K, with their orbits in a magnetic field, in our DFT code (6 atoms): 77 s on 16 vCPUs (AMD EPYC).", "LAK Fermi sheets at 295 K, with their orbits in a magnetic field, in our DFT code, in which at least one calculation stopped for want of memory: 31 s on 16 vCPUs (Intel Xeon).", "LAK Fermi sheets at 295 K, with their orbits in a magnetic field, in our DFT code (6 atoms): 110 s on 16 vCPUs (Intel Xeon).", "HSE06 Fermi sheets at 295 K, with their orbits in a magnetic field, in our DFT code, in which at least one calculation stopped for want of memory: 37 s on 16 vCPUs (AMD EPYC).", "HSE06 Fermi sheets at 295 K, with their orbits in a magnetic field, in our DFT code (6 atoms): 121 s on 16 vCPUs (Intel Xeon).", "r²SCAN with spin–orbit coupling Fermi sheets at 295 K, with their orbits in a magnetic field, in our DFT code, in which at least one calculation stopped for want of memory: 228 s on 16 vCPUs (Intel Xeon).", "r²SCAN with spin–orbit coupling Fermi sheets at 295 K, with their orbits in a magnetic field, in our DFT code (6 atoms): 98 s on 16 vCPUs (AMD EPYC).", "r²SCAN Fermi sheets at 295 K, for the sum over their triangles, in our DFT code (6 atoms): 301 s on 16 vCPUs (Intel Xeon).", "PBEsol Fermi sheets at 295 K, for the sum over their triangles, in our DFT code (6 atoms): 48 s on 16 vCPUs (AMD EPYC).", "LAK Fermi sheets at 295 K, for the sum over their triangles, in our DFT code (6 atoms): 51 s on 16 vCPUs (AMD EPYC).", "HSE06 Fermi sheets at 295 K, for the sum over their triangles, in our DFT code, 2 runs (6 atoms): 88 to 749 s each on 16 vCPUs (AMD EPYC, Intel Xeon).", "r²SCAN with spin–orbit coupling Fermi sheets at 295 K, for the sum over their triangles, in our DFT code (6 atoms): 115 s on 16 vCPUs (Intel Xeon)."]}